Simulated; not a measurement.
{"formula": "RbTlSiSeS2", "space_group": "C2/m", "property": "effective masses", "method": {"name": "r²SCAN+rVV10 without spin–orbit coupling or phonons, as the bare bands' conductivity masses, averaged over each edge's carriers at 300 K", "program": "The DFT code and BoltzTraP2 26.3.1", "known_error": "In our tests against HSE06 with spin–orbit coupling, r²SCAN's mean masses were 8% off for the electrons of 12 semiconductors and 13% off for the holes of nine, which were mostly too light."}, "notes": ["A carrier's mass is the harmonic mean over directions.", "The distance to the next band is the least at one k-point, among the states within 0.1 eV of the edge.", "Spin–orbit coupling on its heavy atoms can change the masses markedly.", "Coordinates of k are in the reciprocal axes of the conventional cell.", "The remaining notes are on the crystal's structure and ground state.", "The gap in r²SCAN+rVV10 is typically 20 to 30% too narrow, by our tests."], "structure": {"cell": {"a": 13.039, "b": 6.767, "c": 9.55, "beta": 125.17}, "sites": [["Rb", "4i", 0.2158, 0, 0.8345], ["Tl", "4i", 0.4018, 0, 0.6076], ["Si", "4i", 0.1127, 0, 0.1782], ["Se", "4i", 0.1068, 0, 0.4069], ["S", "4g", 0, 0.2387, 0], ["S", "4i", 0.2933, 0, 0.2364]], "relaxed_in": "r²SCAN+rVV10", "starting_structure": "a calculated one from the Open Quantum Materials Database"}, "values": {"electron_mass_mₑ": 1.1, "electron_masses_by_direction_mₑ": {"along b": 0.84, "at 11° from [10−1]": 0.85, "at 11° from [101]": 2.6}, "electron_density_of_states_mass_mₑ": 1.8, "effective_density_of_conduction_states_at_300_K_per_cm3": 5.9e+19, "conduction_bottom_at": "near k = (0.01, 0, −0.4)", "distance_to_the_next_conduction_band_eV": 0.76, "hole_mass_mₑ": 1.0, "hole_masses_by_direction_mₑ": {"along b": 0.38, "at 16° from a": 5.0, "at 16° from the normal to the ab plane": 7.0}, "hole_density_of_states_mass_mₑ": 3.5, "effective_density_of_valence_states_at_300_K_per_cm3": 1.7e+20, "valence_top_at": "zone-boundary point k = (0.5, 0.5, 0)", "distance_to_the_next_valence_band_eV": 0.02}, "ground_state": {"method": "r²SCAN+rVV10", "program": "dft", "energy_above_hull_meV_per_atom": 2, "magnetic_order": "none"}, "run_times": {"this_property": ["r²SCAN+rVV10 single point with band energies, 6 runs (12 atoms, 36 k-points): from 7 s (bands at 50 k-points) to 16 s (bands at 320 k-points) on 16 vCPUs (AMD EPYC), summing to 73 s.", "r²SCAN+rVV10 single point with band energies (12 atoms, 36 k-points, bands at 2 k-points): 10 s on 4 vCPUs (AMD EPYC).", "BoltzTraP2, band interpolation and Boltzmann transport (12 atoms, 3 bands, 753 irreducible k-points): 28 s on 4 vCPUs (Intel Xeon).", "Together these used 22 vCPU-minutes."]}}